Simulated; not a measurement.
{"formula": "Sr18Fe6Ru3O34", "space_group": "C2/m", "property": "band gap", "method": {"name": "HSE06, without phonons or spin–orbit coupling", "program": "dft", "known_error": "In our tests on 44 magnetic insulators of 3d metals, HSE06 missed the measured gap, mostly an edge of absorption, by 0.7 eV on average, and was usually too wide."}, "notes": ["An atomic sphere holds only a third to three quarters of a 4d or 5d ion's spin.", "The remaining notes are on the crystal's structure and ground state.", "r²SCAN+U can choose the wrong magnetic order, or give one to a crystal that really has none."], "caution": "Some of these results are doubtful; see the notes after them.", "values": {"band_gap_eV": 0.74, "gap_type": null, "least_direct_gap_eV": null, "sizes_of_the_largest_moments_within_atomic_spheres_μB": {"Fe": 3.86, "Ru": 1.56, "O": 0.23}}, "structure": {"cell": {"a": 39.925, "b": 3.858, "c": 11.656, "beta": 107.01}, "sites": [["Sr", "4i", 0.115, 0, 0.7795], ["Sr", "4i", 0.1167, 0, 0.1067], ["Sr", "4i", 0.1187, 0, 0.4626], ["Sr", "4i", 0.214, 0, 0.2035], ["Sr", "4i", 0.2156, 0, 0.5587], ["Sr", "4i", 0.2178, 0, 0.8859], ["Sr", "4i", 0.4515, 0, 0.7725], ["Sr", "4i", 0.4533, 0, 0.1319], ["Sr", "4i", 0.4534, 0, 0.4523], ["Fe", "4i", 0.0006, 0, 0.3385], ["Fe", "4i", 0.3327, 0, 0.3353], ["Fe", "4i", 0.3346, 0, 0.9995], ["Ru", "2a", 0, 0, 0], ["Ru", "4i", 0.333, 0, 0.6666], ["O", "2b", 0, 0.5, 0], ["O", "2c", 0, 0, 0.5], ["O", "4i", 0.0014, 0, 0.1642], ["O", "4i", 0.0535, 0, 0.7238], ["O", "4i", 0.0526, 0, 0.0495], ["O", "4i", 0.0574, 0, 0.389], ["O", "4i", 0.1675, 0, 0.3341], ["O", "4i", 0.1661, 0, 0.9699], ["O", "4i", 0.1684, 0, 0.6958], ["O", "4i", 0.2787, 0, 0.2675], ["O", "4i", 0.2805, 0, 0.6165], ["O", "4i", 0.2821, 0, 0.9606], ["O", "4i", 0.3313, 0, 0.4959], ["O", "4i", 0.3335, 0, 0.8359], ["O", "4i", 0.3842, 0, 0.3729], ["O", "4i", 0.384, 0, 0.7179], ["O", "4i", 0.3864, 0, 0.0599], ["O", "4i", 0.4984, 0, 0.6683]], "relaxed_in": "r²SCAN+U (U = 2.5 eV on Fe)", "starting_structure": "a calculated one from the Materials Project"}, "ground_state": {"method": "r²SCAN+U", "program": "dft", "energy_above_hull_meV_per_atom": 33, "band_gap_eV": 0.0, "magnetic_order": "antiferromagnetic"}, "notes_on_the_results": {"notes": ["Whether the gap is direct is left open, since the calculated cell, of 122 atoms, is nearly 18 copies of a smaller one, whose bands it folds together.", "HSE06's run for the gap ends with other moments than the ground state's: the net moment per formula unit goes from 0.00 to 1.00 μB.", "HSE06 can hold up moments and open a false gap in a compound of a 4d or 5d metal that is really a metal, as many ruthenates and molybdates are.", "The structure was relaxed as a metal's, since r²SCAN+U leaves it no gap.", "The remaining notes are on the crystal's structure and ground state.", "The crystal comes out as a metal with its U, which suits insulators: a U favours moments, and an order of charges or orbitals that would open a gap can be missed.", "The ground state leaves out spin–orbit coupling, which is strong on Ru, and can change or remove the moments, and with them the order and any gap."]}, "run_times": {"this_property": ["HSE06 single point with band energies, 2 runs (122 atoms, 4 k-points, bands at 3 k-points, spin-polarised): 9.0 to 12 min each on 32 vCPUs (Intel Xeon).", "PBEsol+U single point, 6 runs (122 atoms, 4 k-points, spin-polarised): 40 s to 2.2 min each on 16 vCPUs, summing to 7.3 min.", "PBEsol+U search for the lowest filling of the orbitals (122 atoms, 4 k-points, spin-polarised, light settings): 14 min on 32 vCPUs (Intel Xeon).", "Together these used 21 vCPU-hours."]}}